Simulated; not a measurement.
{"formula": "Y4AuC2Sb", "space_group": "P-6m2", "property": "band gap", "method": {"name": "HSE06, without phonons or spin–orbit coupling, but for the values that name the coupling", "program": "dft", "known_error": "In our tests HSE06 closed several narrow gaps, of up to 0.3 eV, and an optical one of 0.75 eV. A zero can also be false where the real crystal has a lower symmetry."}, "values": {"band_gap_eV": 0.0, "band_gap_with_spin_orbit_eV": 0.0}, "structure": {"cell": {"a": 3.7, "c": 14.376}, "sites": [["Y", "2g", 0, 0, 0.3329], ["Y", "2h", "1/3", "2/3", 0.1478], ["Au", "1a", 0, 0, 0], ["C", "2i", "2/3", "1/3", 0.2402], ["Sb", "1d", "1/3", "2/3", 0.5]], "relaxed_in": "r²SCAN", "starting_structure": "a calculated one from the Open Quantum Materials Database"}, "ground_state": {"method": "r²SCAN", "program": "dft", "energy_above_hull_meV_per_atom": 111, "band_gap_eV": 0.0, "band_gap_with_spin_orbit_eV": 0.0, "magnetic_order": "none"}, "notes_on_the_results": {"notes": ["When HSE06 is made self-consistent with spin–orbit coupling, there is still no gap."]}, "run_times": {"this_property": ["HSE06 single point with band energies (8 atoms, 128 k-points, bands at 4 k-points): 38 s on 16 vCPUs (AMD EPYC).", "r²SCAN+SOC single point with band energies (8 atoms, 243 k-points, with a search for the band edges over many further k-points): 12 s on 16 vCPUs (AMD EPYC).", "HSE06+SOC single point with band energies (8 atoms, 128 k-points, bands at 2 k-points): 6.0 min on 16 vCPUs (AMD EPYC).", "Together these used 1.8 vCPU-hours."]}}